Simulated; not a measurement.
{"material": "amorphous Al₇₉Si₂₁ oxide", "family": "silicate glasses and oxynitrides", "design": {"base": "Al", "second": "Si", "second_percent": 21, "third": null, "third_percent": 0, "fourth": null, "fourth_percent": 0, "nitrogen": 0}, "nominal_atomic_percent": {"Al": 30.33, "O": 61.61, "Si": 8.06}, "method": "The learned potential PET-MAD-S 1.6 cooled 6 melts of about 99 atoms (starting temperature 3300 to 3900 K) at 73 to 87 K/ps, with its pressure corrected to DFT's, to 45% of their starting temperature, and then to 300 K in a few ps. r²SCAN+rVV10 then relaxed each glass's atoms and volume at 0 K. Springs kept the hot anions from pairing. So fast a quench leaves more disorder than a real glass has, and the composition may really crystallise or unmix. VASP then calculated the cells in r²SCAN+rVV10 at one k-point, without spin. A cell counts as relaxed if no force is over 0.15 eV/Å. A learned potential proposes how the ions follow a strain or a field, and directions in which it slides are pinned. That can leave one cell's modulus a fifth too high. The moduli are Voigt's averages, an upper bound. Neighbours are counted within 1.32 times the cation's usual distance to its three nearest anions, and their means are over the cations. The mean bond length averages each kind of bond's median. The formation energy is from the elements' crystals and molecules, whose runs had their own cutoff and k-meshes, with no correction. The electrons' responses are plain r²SCAN's. The spectrum is of independent electrons on a finer mesh, with the empty bands raised by HSE06's shift. Tauc's line is fitted where α is 30,000 to 200,000 per cm, and no gap is given where it ends well below the cells' lowest transitions. The index is at 633 nm, from ε∞ in a finite field, with that spectrum's dispersion.", "check_against_measurements": {"summary": "Against measurements on dense films and bulk glasses of oxides and oxynitrides, this method's mean error, and its root-mean-square error in a change, were: density 1% low and 5% (45 cases); Young's modulus 18% low and 21% (29 cases); index 1% high and 3% (34 cases); dielectric constant κ 3% low and 37% (76 cases); Tauc gap 13% low and 23% (31 cases, and 1 with no value). Over amorphous materials of all sorts, they were 1% high and 2% for 50 bond lengths, and 1% high and 13% for 53 coordination numbers. No formation energy or thermal conductivity was compared.", "properties": {"density": {"bar": "met", "least_change_taken_as_resolved": "12%"}, "Young's modulus": {"bar": "missed, with an error in a change of 21% (23% among films), against a bar of 11% and 64% for predicting no change", "least_change_taken_as_resolved": "26%"}, "refractive index": {"bar": "missed, with an error in a change of 4.1% among films, against a bar of 3.5% and 19% for predicting no change", "least_change_taken_as_resolved": "7%"}, "dielectric constant κ": {"bar": "missed, with an error in a change of 37% (45% among films), against a bar of 15% and 90% for predicting no change", "least_change_taken_as_resolved": "45%"}, "Tauc gap": {"bar": "missed, with an error in a change of 23%, against a bar of 9% and 39% for predicting no change", "least_change_taken_as_resolved": "26%"}, "mean bond length": {"bar": "missed, with an error in a change of 2.7% among films, against a bar of 2% and 22% for predicting no change", "least_change_taken_as_resolved": "4%"}, "mean coordination number": {"bar": "missed, with an error in a change of 13% (15% among films), against a bar of 10% and 69% for predicting no change", "least_change_taken_as_resolved": "17%"}}}, "density_g_per_cm3": {"mean": 3.03, "standard_error": 0.02, "cells": 6}, "youngs_modulus_gpa": {"mean": 134.455, "standard_error": 8.108, "cells": 5}, "refractive_index": {"mean": 1.644, "standard_error": 0.005, "cells": 4}, "static_dielectric_constant": {"mean": 7.706, "standard_error": 0.092, "cells": 4}, "tauc_gap_ev": {"mean": 5.923, "standard_error": 0.029, "cells": 4}, "mean_coordination": {"mean": 4.439, "standard_error": 0.026, "cells": 6}, "mean_bond_length_angstrom": {"mean": 1.78, "standard_error": 0.004, "cells": 6}, "formation_energy_ev_per_atom": {"mean": -3.144, "standard_error": 0.006, "cells": 6}, "reuss_lower_bound_on_youngs_modulus_gpa": 122.604, "neighbours": {"Al": {"O": {"number": 4.55, "median_distance_angstrom": 1.816}}, "O": {"Al": {"number": 2.238, "median_distance_angstrom": 1.816}, "Si": {"number": 0.527, "median_distance_angstrom": 1.626}}, "Si": {"O": {"number": 4.021, "median_distance_angstrom": 1.626}}}, "spectrum": {"note": "Near and below the gap it includes the defect states that so fast a quench leaves.", "photon_energy_ev": [4.9, 5.4, 5.9, 6.4, 6.9, 7.4, 7.9, 8.4, 8.9], "epsilon_2": [0.0, 0.001, 0.017, 0.056, 0.182, 0.315, 0.506, 0.741, 0.92]}, "notes_on_the_results": {"remarks": ["Cell 1 gave no elastic constants. They came out unstable, which this method's noise can cause.", "HSE06's highest filled and lowest empty levels at Γ, which may be a defect's, lie 5.51, 5.50, 5.56, 6.00 eV apart in the cells. It puts the six levels on each side of the gap 1.15 eV further apart, on average, than r²SCAN does.", "Tauc's line is fitted to the cells' mean r²SCAN spectrum of independent electrons, raised by that much, where α is 30,000 to 200,000 cm⁻¹. α first reaches 10,000 cm⁻¹ at 6.40 eV and 100,000 cm⁻¹ at 7.90 eV.", "The cells' own indices are 1.654, 1.632, 1.642, 1.647, and those cells' mean density is 3.026 g/cm³."]}, "run_times": ["melt and quench on the learned potential PET-MAD-S 1.6, 3 runs (99 atoms): 6,150 to 8,168 s each on 4 vCPUs (AMD EPYC).", "r²SCAN+rVV10 relaxation in VASP, 6 runs (99 atoms): 148 to 350 s each on 16 vCPUs (AMD EPYC, Intel Xeon).", "r²SCAN response to a field in VASP, 4 runs (99 atoms): 335 to 929 s each on 16 vCPUs (AMD EPYC, Intel Xeon).", "r²SCAN+rVV10 force constants in VASP, 4 runs (99 atoms): 301 to 531 s each on 16 vCPUs (AMD EPYC, Intel Xeon).", "r²SCAN+rVV10 elastic constants in VASP, with no result: 936 s on 16 vCPUs (AMD EPYC).", "HSE06 levels in VASP, 4 runs (99 atoms): 76 to 157 s each on 16 vCPUs (AMD EPYC, Intel Xeon).", "r²SCAN optical spectrum in VASP, 4 runs (99 atoms): 220 to 509 s each on 16 vCPUs (AMD EPYC, Intel Xeon).", "melt and quench on the learned potential PET-MAD-S 1.6 (with VASP's single points, to correct its pressure), 3 runs (99 atoms): 5,787 to 6,847 s each on 4 vCPUs (AMD EPYC).", "r²SCAN+rVV10 elastic constants in VASP, 5 runs (99 atoms): 764 to 857 s each on 16 vCPUs (AMD EPYC)."]}